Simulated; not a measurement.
{"material": "amorphous SiO₂/largely crystalline HfO₂ with an oxide layer of 75% Yb and 25% Be", "family": "dipole layers between amorphous silica and largely crystalline hafnia", "design": {"dopant": "Be", "codopant": "Yb", "share": 75}, "added_cations_1e14_per_cm2": {"Be": 1.81, "Yb": 5.44}, "method": "Learned potentials made this structure. NEP89 quenched the two films, and PET-MAD relaxed them, and then, with every mass set to 25 u, melted the middle of the stack at 5000 K, held it at 3200 K for 4.5 ps, cooled it to 1400 K in 9 ps and then to 100 K, and relaxed it. r²SCAN in VASP at 420 eV (PAW, Γ point, dipole correction) then relaxed it for up to 12 steps, towards 0.12 eV/Å. Atoms tagged 0 stayed where the potentials put them, and those tagged 2 moved as one body. A threshold shift is the vacuum step of a blank, which is the same stack with a layer of HfO₂, less this stack's. The learned potential is poor for open 4f shells, so it melted Lu in place of Yb, and only the DFT relaxation tells the two apart. There Yb is trivalent, with its 4f electrons held in the core, so their levels are left out of the gap. Our DFT code has no PAW file of Eu, Gd or Yb with 4f in the core, so VASP calculated these cells. The undoped ones are our DFT code's.", "check_against_measurements": "This method missed its check: for six elements, differences between mean shifts were 0.32 V off, where 0.25 was allowed and predicting no change gives 0.44. That supports a large change's direction, and not its size. The other quantities are unchecked. No measured shift was compared for Be. No measured shift was compared for Yb.", "limits": "There is no silicon channel, gate metal or fixed charge, and the layer was put at the interface by hand. The potentials have no explicit long-range electrostatics. PET-MAD's energies favour large dipoles more than r²SCAN's do, so it probably exaggerates differences between layers. The slab's free faces can set its gap. The melt's height is fixed by an assumed volume for each oxide, which the added thickness mostly repeats.", "note": "This is one small glass. Its step scatters from glass to glass by 0.6 to 1.2 V, depending on the layer, so only the mean of many is a prediction. A state's shares are of its weight inside VASP's PAW spheres, and another division would give other shares.", "zero_of_the_shifts": "The blank only adds HfO₂ to HfO₂, which should shift nothing, yet its vacuum step lies 0.26 ± 0.05 V from that of the stack with no layer, for an unknown cause. So the zero of these shifts is unsure by about that much, and those from the blank were mostly more negative than the measured ones.", "threshold_shift_of_all_cells_V": {"mean": -0.31, "standard_error": 0.082, "cells": 125, "mean_from_the_stack_with_no_layer": -0.051}, "r2SCAN": {"vacuum_step_hafnia_less_silica_eV": -0.775, "slab_gap_eV": 4.509, "highest_filled_state_shares": {"Si": 0.0, "O": 0.89, "Hf": 0.06, "Yb": 0.05, "Be": 0.0}, "lowest_empty_state_shares": {"Si": 0.11, "O": 0.29, "Hf": 0.44, "Yb": 0.16, "Be": 0.0}, "threshold_shift_V": -1.247, "largest_force_left_eV_per_angstrom": 0.12, "dopants": {"Be": {"effective_coordination_number": 3.21, "oxygen_bond_angstrom": 1.61, "share_of_its_oxygens_on_Si": 0.29, "share_of_its_oxygens_on_Hf": 0.86}, "Yb": {"effective_coordination_number": 5.26, "oxygen_bond_angstrom": 2.197, "share_of_its_oxygens_on_Si": 0.38, "share_of_its_oxygens_on_Hf": 0.71}}, "Si_O_Si_bridges": 41, "oxygens_on_one_Si": 14, "O_O_bonds": 0}, "structure_from_the_learned_potentials": {"cell_angstrom": [10.5, 10.5, 29.0], "elements": "Si O Si O Si O Si Si O O O Si O Si O O O Si O O O O Si O Si O O O O Si O O O O O O Si Si Si Si Si O O O O O Si O O O O O O O O O Si O O O Si Si O O O Si O Si O O Si Si O O Hf Hf O O Hf O Hf O O O O Hf Hf O Hf O Hf O O Hf O O O O O Hf O Hf O O O O Hf O O O O Hf O O Hf O O Hf Hf O O Hf O Hf Hf O Hf O O O Hf O O O Hf O O O O O O Hf Hf O Yb O O Yb O Be Yb Be O O O O O O Yb Yb O Yb O", "tags": "0101000011111101111111011001100100101110100001111000001000010100110100101212211221211221122211122111212111112212111122111222121212212212221212221111111111111111111", "positions_angstrom": [[3.743, 9.258, 7.494], [5.582, 3.368, 11.15], [0.996, 9.025, 6.653], [3.813, 10.234, 12.677], [5.669, 6.847, 7.66], [3.729, 0.395, 7.708], [1.188, 6.043, 6.334], [9.689, 3.949, 6.102], [7.53, 9.138, 12.793], [1.409, 6.315, 14.158], [7.546, 3.929, 12.645], [8.666, 1.282, 9.583], [1.749, 6.898, 10.048], [1.915, 5.303, 10.441], [6.398, 7.084, 9.086], [6.351, 6.803, 13.631], [0.262, 1.128, 16.016], [9.474, 7.068, 15.784], [0.471, 4.616, 10.062], [8.606, 0.091, 10.699], [6.153, 1.502, 16.178], [2.066, 5.262, 12.02], [3.985, 4.706, 6.455], [6.166, 0.605, 11.752], [4.676, 1.089, 12.254], [5.349, 4.508, 5.529], [6.988, 3.467, 7.363], [8.413, 2.651, 10.507], [1.412, 9.718, 13.576], [10.188, 5.199, 8.768], [9.614, 4.097, 7.729], [8.455, 1.051, 13.165], [8.946, 6.193, 9.052], [3.477, 3.138, 6.693], [2.976, 7.772, 12.547], [4.702, 2.614, 8.775], [7.279, 2.6, 16.575], [7.667, 7.55, 13.06], [4.234, 3.091, 10.235], [4.295, 1.884, 7.39], [7.218, 3.632, 11.083], [2.595, 9.152, 6.345], [4.532, 5.652, 7.705], [8.241, 4.316, 5.397], [0.747, 9.041, 8.264], [3.171, 4.316, 9.994], [2.637, 6.285, 13.12], [7.947, 7.005, 11.489], [8.736, 7.358, 14.338], [8.18, 1.117, 6.358], [0.695, 7.567, 5.986], [9.844, 1.242, 8.368], [0.072, 10.287, 6.165], [0.232, 5.026, 5.516], [1.734, 9.38, 10.902], [2.716, 5.594, 5.93], [6.854, 4.629, 6.211], [5.634, 1.477, 6.578], [7.288, 1.22, 8.769], [7.58, 3.416, 15.224], [9.772, 1.103, 6.716], [7.713, 0.107, 12.114], [5.046, 8.304, 7.158], [3.22, 8.6, 8.887], [7.156, 4.902, 10.145], [7.619, 6.415, 9.981], [6.85, 6.189, 6.721], [1.757, 8.466, 9.532], [0.929, 5.877, 7.944], [10.278, 2.436, 5.918], [2.433, 9.3, 12.405], [7.044, 1.832, 7.273], [2.887, 0.818, 15.551], [2.928, 3.126, 21.591], [2.706, 10.074, 19.422], [1.68, 6.618, 23.177], [5.783, 4.873, 23.601], [5.338, 5.128, 15.89], [7.79, 10.202, 19.511], [0.533, 4.869, 23.603], [1.68, 3.12, 23.177], [2.265, 4.746, 15.828], [8.178, 3.12, 21.591], [3.922, 1.38, 19.999], [4.004, 8.342, 19.893], [9.591, 8.368, 22.073], [6.93, 3.121, 23.177], [8.595, 2.317, 17.509], [2.512, 3.071, 19.494], [0.535, 8.369, 23.597], [4.342, 8.372, 22.073], [5.457, 10.122, 21.787], [3.553, 6.477, 17.736], [10.416, 1.259, 18.141], [9.266, 10.063, 18.128], [0.535, 1.371, 23.6], [8.177, 6.624, 21.59], [6.777, 1.54, 19.81], [4.032, 5.66, 13.674], [1.888, 6.561, 16.294], [2.976, 4.874, 23.549], [7.813, 6.642, 19.358], [0.206, 6.617, 21.787], [0.893, 6.431, 18.133], [9.334, 8.134, 19.917], [9.332, 1.518, 19.906], [10.466, 8.38, 18.299], [6.288, 6.591, 17.936], [0.208, 3.121, 21.787], [2.926, 10.12, 21.589], [6.502, 10.241, 18.055], [9.592, 4.869, 22.074], [9.358, 4.84, 19.56], [3.689, 3.144, 17.856], [4.968, 6.959, 15.126], [3.94, 10.223, 17.845], [8.227, 1.374, 23.549], [1.678, 10.119, 23.174], [1.364, 10.046, 15.559], [0.5, 3.454, 14.392], [6.847, 8.365, 19.738], [9.592, 1.371, 22.073], [5.784, 1.371, 23.602], [6.928, 6.622, 23.176], [5.147, 4.973, 18.122], [2.977, 8.371, 23.547], [2.555, 6.586, 19.553], [2.976, 1.373, 23.542], [1.501, 8.381, 19.676], [8.224, 4.872, 23.545], [4.342, 4.872, 22.074], [6.464, 3.379, 17.786], [8.227, 8.371, 23.549], [8.176, 10.122, 21.592], [7.906, 3.181, 19.492], [5.456, 3.121, 21.788], [2.927, 6.621, 21.59], [5.785, 8.374, 23.6], [1.479, 1.271, 19.478], [0.204, 10.12, 21.787], [4.053, 4.934, 19.872], [4.344, 1.371, 22.071], [6.93, 10.121, 23.178], [5.456, 6.623, 21.786], [5.708, 4.051, 13.996], [0.81, 3.25, 18.004], [1.283, 9.938, 17.711], [5.34, 8.517, 18.137], [10.232, 5.648, 15.758], [0.777, 4.93, 14.75], [9.078, 2.876, 13.812], [0.317, 4.783, 18.856], [0.256, 8.174, 16.026], [8.825, 7.25, 17.306], [5.616, 8.706, 15.803], [1.515, 4.818, 19.879], [3.131, 7.906, 15.466], [3.711, 1.821, 11.135], [4.859, 0.13, 15.278], [5.215, 1.434, 18.33], [4.918, 1.956, 13.629], [1.845, 2.762, 16.049], [6.761, 4.885, 19.704]]}, "structure_after_r2SCAN": {"cell_angstrom": [10.5, 10.5, 29.0], "elements": "Si O Si O Si O Si Si O O O Si O Si O O O Si O O O O Si O Si O O O O Si O O O O O O Si Si Si Si Si O O O O O Si O O O O O O O O O Si O O O Si Si O O O Si O Si O O Si Si O O Hf Hf O O Hf O Hf O O O O Hf Hf O Hf O Hf O O Hf O O O O O Hf O Hf O O O O Hf O O O O Hf O O Hf O O Hf Hf O O Hf O Hf Hf O Hf O O O Hf O O O Hf O O O O O O Hf Hf O Yb O O Yb O Be Yb Be O O O O O O Yb Yb O Yb O", "tags": "0101000011111101111111011001100100101110100001111000001000010100110100101212211221211221122211122111212111112212111122111222121212212212221212221111111111111111111", "positions_angstrom": [[3.743, 9.258, 7.494], [5.512, 3.435, 11.133], [0.996, 9.025, 6.653], [3.649, 10.285, 12.632], [5.669, 6.847, 7.66], [3.729, 0.395, 7.708], [1.188, 6.043, 6.334], [9.689, 3.949, 6.102], [7.182, 9.083, 12.587], [1.21, 6.402, 13.918], [7.507, 3.872, 12.593], [8.658, 1.258, 9.585], [1.704, 6.918, 10.02], [1.901, 5.319, 10.378], [6.398, 7.084, 9.086], [6.237, 6.678, 13.555], [-0.217, 1.298, 15.666], [9.248, 7.091, 15.556], [0.458, 4.609, 10.05], [8.505, 0.046, 10.669], [5.781, 1.446, 15.937], [2.123, 5.245, 11.936], [3.985, 4.706, 6.455], [6.003, 0.656, 11.631], [4.522, 1.128, 12.169], [5.349, 4.508, 5.529], [6.988, 3.467, 7.363], [8.399, 2.625, 10.489], [1.182, 9.7, 13.394], [10.188, 5.199, 8.768], [9.614, 4.097, 7.729], [8.258, 0.948, 13.124], [8.946, 6.193, 9.052], [3.477, 3.138, 6.693], [2.882, 7.822, 12.399], [4.702, 2.614, 8.775], [6.879, 2.551, 16.343], [7.463, 7.53, 12.928], [4.18, 3.14, 10.192], [4.295, 1.884, 7.39], [7.189, 3.605, 11.041], [2.595, 9.152, 6.345], [4.532, 5.652, 7.705], [8.241, 4.316, 5.397], [0.747, 9.041, 8.264], [3.142, 4.357, 9.858], [2.55, 6.357, 13.017], [7.883, 6.937, 11.438], [8.565, 7.487, 14.141], [8.18, 1.117, 6.358], [0.695, 7.567, 5.986], [9.844, 1.242, 8.368], [0.072, 10.287, 6.165], [0.232, 5.026, 5.516], [1.659, 9.457, 10.801], [2.716, 5.594, 5.93], [6.854, 4.629, 6.211], [5.634, 1.477, 6.578], [7.288, 1.22, 8.769], [7.28, 3.399, 15.055], [9.772, 1.103, 6.716], [7.512, 0.069, 12.024], [5.046, 8.304, 7.158], [3.22, 8.6, 8.887], [7.146, 4.842, 10.051], [7.598, 6.366, 9.942], [6.85, 6.189, 6.721], [1.74, 8.474, 9.506], [0.929, 5.877, 7.944], [10.278, 2.436, 5.918], [2.3, 9.33, 12.308], [7.044, 1.832, 7.273], [2.442, 0.858, 15.29], [2.53, 3.137, 21.252], [2.338, 10.123, 19.093], [1.281, 6.628, 22.839], [5.384, 4.883, 23.263], [5.058, 4.954, 15.713], [7.437, 10.196, 19.2], [0.135, 4.879, 23.265], [1.282, 3.131, 22.839], [1.976, 4.82, 15.62], [7.78, 3.13, 21.253], [3.526, 1.375, 19.679], [3.624, 8.381, 19.578], [9.193, 8.379, 21.735], [6.532, 3.131, 22.839], [8.206, 2.295, 17.272], [2.141, 3.108, 19.192], [0.137, 8.379, 23.259], [3.944, 8.383, 21.734], [5.059, 10.132, 21.449], [3.283, 6.513, 17.477], [10.03, 1.301, 17.863], [8.911, 10.089, 17.823], [0.137, 1.381, 23.262], [7.778, 6.634, 21.252], [6.413, 1.533, 19.541], [3.92, 5.732, 13.597], [1.668, 6.655, 16.017], [2.578, 4.884, 23.211], [7.478, 6.66, 18.986], [-0.193, 6.627, 21.449], [0.64, 6.569, 17.816], [8.974, 8.156, 19.596], [8.958, 1.527, 19.598], [10.149, 8.435, 18.022], [5.95, 6.609, 17.466], [-0.191, 3.131, 21.449], [2.528, 10.13, 21.251], [6.121, 10.246, 17.808], [9.194, 4.879, 21.736], [8.986, 4.81, 19.251], [3.298, 3.12, 17.544], [4.873, 6.897, 15.084], [3.574, 10.225, 17.474], [7.829, 1.384, 23.21], [1.28, 10.129, 22.836], [0.875, 10.2, 15.291], [0.341, 3.53, 14.11], [6.5, 8.326, 19.389], [9.194, 1.382, 21.735], [5.386, 1.381, 23.264], [6.53, 6.632, 22.838], [4.819, 4.967, 17.816], [2.579, 8.381, 23.209], [2.195, 6.613, 19.232], [2.578, 1.383, 23.204], [1.151, 8.46, 19.373], [7.826, 4.882, 23.207], [3.944, 4.882, 21.736], [6.063, 3.308, 17.564], [7.829, 8.382, 23.211], [7.778, 10.133, 21.254], [7.507, 3.174, 19.203], [5.058, 3.132, 21.45], [2.529, 6.632, 21.252], [5.387, 8.384, 23.262], [1.103, 1.309, 19.177], [-0.195, 10.13, 21.449], [3.664, 4.912, 19.556], [3.946, 1.381, 21.733], [6.532, 10.132, 22.84], [5.058, 6.633, 21.448], [5.545, 4.067, 13.775], [0.417, 3.276, 17.716], [0.893, 10.064, 17.39], [4.978, 8.511, 17.863], [9.981, 5.672, 15.477], [0.569, 5.001, 14.49], [8.939, 2.736, 13.866], [-0.075, 4.662, 18.582], [0.001, 8.226, 15.787], [8.555, 7.242, 17.054], [5.431, 8.728, 15.584], [1.14, 4.85, 19.54], [3.043, 7.856, 15.212], [3.589, 1.877, 11.042], [4.427, 0.027, 15.141], [4.855, 1.434, 18.066], [4.708, 2.014, 13.514], [1.575, 2.84, 15.81], [6.392, 4.943, 19.321]]}, "run_times": ["melt and quench of 2 cells with the learned potential PET-MAD, 64 runs (163 atoms): 3,358 to 9,322 s each on 4 vCPUs (AMD EPYC).", "r²SCAN relaxation in VASP, 128 runs (163 atoms): 1,114 to 22,033 s each on 16 vCPUs (AMD EPYC, Intel Xeon).", "HSE06 single point in VASP, 4 runs (163 atoms): 1,211 to 2,397 s each on 16 vCPUs (AMD EPYC, Intel Xeon)."]}